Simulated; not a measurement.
{"formula": "MgNiCu", "space_group": "Imma", "property": "orbital make-up of the electronic states", "method": {"name": "r²SCAN, with Löwdin's projections of the states", "program": "our DFT code", "known_error": "In our tests on 61 crystals, our DFT code and VASP agreed within 0.05 eV on a centre and 1 point on a share nine times in ten, but another choice of orbitals often changes a share by 10 to 60% of itself, and typically moves a centre by 0.1 eV, or by 0.3 for an early metal's d and 0.7 for a metal's p."}, "notes": ["Our DFT code projects the states on free atoms' orbitals, made orthogonal by Löwdin's method, and our own script averages over energy, so counts and shares are approximate.", "A shell's centre is the mean energy of the middle 80% of its filled states, over all its element's atoms, and its marks are the means around their 10% and 90% points. Its count includes its share of the bonds, so a formally empty shell has one too.", "Energies are from the Fermi level, and states are counted down to −12 eV. A shell may have gaps between its marks, so its centre is a mean and needn't be a level. Weight in a distant band can pull a mark far out, and the centre too.", "Densities of states are of both spins, and are converged to about 5%, except beside narrow peaks and in dips. Those at the Fermi level are averaged over about 0.1 eV, so beside a steep edge they take in its tail."], "caution": "Some of these results are doubtful; see the notes after them.", "structure": {"cell": {"a": 4.813, "b": 4.893, "c": 6.819}, "sites": [["Mg", "4e", 0, 0.25, 0.6277], ["Ni", "4a", 0, 0, 0], ["Cu", "4c", 0.25, 0.25, 0.25]], "relaxed_in": "r²SCAN", "starting_structure": "a calculated one from the Alexandria database"}, "values": {"filled_shells": {"Ni 3d": {"electrons_per_atom": 9.0, "centre_eV": -1.54, "lower_mark_eV": -3.3, "upper_mark_eV": -0.5}, "Cu 3d": {"electrons_per_atom": 9.8, "centre_eV": -3.23, "lower_mark_eV": -4.3, "upper_mark_eV": -1.7}}, "states_at_the_fermi_level_per_eV_per_atom": 0.53, "mean_states_per_eV_per_atom_in_ranges_from_the_fermi_level": {"−1.5 to 0 eV": 1.41, "−0.3 to 0 eV": 0.7, "0 to 0.3 eV": 0.47, "0 to 1.5 eV": 0.41}, "shares_at_the_fermi_level_percent": {"Ni 3d": 46, "Cu 3d": 9, "the rest": 45}, "states_at_the_fermi_level_per_eV_per_atom_of_its_element": {"Ni 3d": 0.72, "Cu 3d": 0.15}}, "ground_state": {"method": "r²SCAN", "program": "our DFT code", "energy_above_hull_meV_per_atom": 14, "magnetic_order": "none"}, "notes_on_the_results": {"notes": ["Within 1.5 eV of the Fermi level the density of states, per eV and atom and averaged over about 0.1 eV, is highest (3.06) at −1.15 eV. It stays above half of that from −1.33 to −0.93 eV. Within 1.5 eV of the Fermi level it is lowest (0.31) at the upper end of that range.", "The rest of the states lies in shells that aren't named, such as most elements' outer s, or in no orbital, as between the atoms. At the Fermi level it is so large that the named shells are a poor description. Most metals' empty p shells aren't projected on, so their neighbours' counts and shares take in part of that weight."]}, "run_times": {"this_property": ["Our DFT code, r²SCAN single point with density of states (6 atoms, 9×9×9 k-mesh, 17×17×17 k-mesh for the density of states): 20 s on 16 vCPUs (AMD EPYC)."]}}